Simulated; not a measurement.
{"formula": "KPbPS4", "space_group": "P2_1/m", "property": "Bader charges", "method": {"name": "r²SCAN+rVV10, with Bader's analysis of the density", "program": "our DFT code", "known_error": "In our tests on over 100 crystals, our DFT code's and VASP's mean charges of an element differed by 0.01 e in the median, and by about 0.3 e at most, in perchlorates, where our DFT code's match a calculation with all the electrons."}, "notes": ["Sites are numbered by element in the order of the structure's list, and are given only where an element's atoms differ by 0.05 e or more.", "A Bader charge is not an oxidation state: in a salt it's usually smaller, and in an alloy it also counts how the atoms share the space.", "Our own script averages the atoms' charges, and gives any maximum of the density on a bond between two like atoms of a non-metal or metalloid to those atoms.", "The values leave out spin–orbit coupling.", "The remaining notes are on the crystal's structure and ground state.", "The gap in r²SCAN+rVV10 is typically 20 to 30% too narrow, by our tests.", "With spin–orbit coupling a gap in r²SCAN+rVV10 is usually too narrow, so it needn't be nearer the real one than the gap without."], "structure": {"cell": {"a": 6.525, "b": 6.611, "c": 8.619, "beta": 108.06}, "sites": [["K", "2e", 0.2049, 0.25, 0.4246], ["Pb", "2e", 0.2677, 0.25, 0.9569], ["P", "2e", 0.698, 0.25, 0.8001], ["S", "2e", 0.8689, 0.25, 0.0453], ["S", "2e", 0.8992, 0.25, 0.6601], ["S", "4f", 0.4995, 0.5033, 0.2499]], "relaxed_in": "r²SCAN+rVV10", "starting_structure": "a calculated one from the Alexandria database"}, "values": {"mean_charges_e": {"K": 0.85, "Pb": 1.16, "P": 1.62, "S": -0.91}, "charges_of_unlike_sites_e": {"S1": -0.89, "S2": -0.95, "S3": -0.89}, "mean_basin_volumes_Å3": {"K": 21.4, "Pb": 23.5, "P": 9.8, "S": 30.5}}, "ground_state": {"method": "r²SCAN+rVV10", "program": "our DFT code", "energy_above_hull_meV_per_atom": 0, "magnetic_order": "none"}, "run_times": {"this_property": ["Our DFT code, r²SCAN+rVV10 single point with Bader charges (14 atoms, 120 k-points): 6 s on 16 vCPUs (AMD EPYC)."]}}